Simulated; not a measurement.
{"formula": "BaCa2LaCu", "space_group": "P4/mmm", "property": "electric field gradients and quadrupole couplings", "method": {"name": "r²SCAN", "program": "dft", "known_error": "In our tests on 74 crystals, 83 quadrupole couplings of various elements lay typically 10% from the measured ones, and within 25% four times in five, though small ones can be far off."}, "notes": ["The gradients are for atoms at rest. Vzz is the tensor's principal value of largest size. A coupling is the size of eQVzz/h, for the isotope's tabulated quadrupole moment Q (Stone, IAEA, INDC(NDS)-0833, 2021)."], "caution": "Some of these results are doubtful; see the notes after them.", "structure": {"cell": {"a": 5.939, "c": 5.615}, "sites": [["Ba", "1a", 0, 0, 0], ["Ca", "2e", 0, 0.5, 0.5], ["La", "1c", 0.5, 0.5, 0], ["Cu", "1d", 0.5, 0.5, 0.5]], "relaxed_in": "r²SCAN", "starting_structure": "a calculated one from the Alexandria database"}, "values": {"sites": {"Ba": {"Vzz_1e21_V_per_m2": 1.62, "asymmetry": 0.0, "isotope": "137Ba", "quadrupole_coupling_size_MHz": 9.27, "highest_NQR_line_MHz": 4.63}, "Ca": {"Vzz_1e21_V_per_m2": -4.6, "asymmetry": 0.13, "isotope": "43Ca", "quadrupole_coupling_size_MHz": 4.53, "highest_NQR_line_MHz": 0.97}, "La": {"Vzz_1e21_V_per_m2": -5.17, "asymmetry": 0.0, "isotope": "139La", "quadrupole_coupling_size_MHz": 25.8, "highest_NQR_line_MHz": 5.52}, "Cu": {"Vzz_1e21_V_per_m2": 9.85, "asymmetry": 0.0, "Vzz_axis": "along c (towards a neighbouring La)", "isotope": "63Cu", "quadrupole_coupling_size_MHz": 52.4, "highest_NQR_line_MHz": 26.2}}}, "ground_state": {"method": "r²SCAN", "program": "dft", "energy_above_hull_meV_per_atom": 93, "magnetic_order": "none"}, "notes_on_the_results": {"notes": ["By Löwdin's projections, Cu's d orbitals hold 9.70 electrons, and dxy + dx²−y² − (dxz + dyz)/2 − dz² is +0.07, with z along the axis of Vzz. These counts move charge from anions to cations, so they compare only between sites with like neighbours, and to about 0.03 electron. A positive imbalance makes Vzz more positive, but uneven p orbitals, which aren't counted, often outweigh it.", "At Ba, Ca and La, a coarser mesh of k-points may change the gradient by up to a quarter, or by 0.04 × 10²¹ V/m² where it is small."]}, "run_times": {"this_property": ["r²SCAN single point with electric field gradients, 2 runs (5 atoms): 20 s (972 k-points) and 43 s (1,960 k-points) on 4 vCPUs.", "r²SCAN single point (5 atoms, 432 k-points): 27 s on 4 vCPUs (Intel Xeon).", "Together these used 6.0 vCPU-minutes."]}}